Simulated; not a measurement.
{"formula": "MnMo2O8", "space_group": "P-1", "property": "one free layer's structure and bands, and the energy to peel it off the crystal", "method": {"name": "r²SCAN+U+rVV10 (U = 1.7 eV on Mn and 2.7 eV on Mo), with HSE06 for the gap that is marked so", "program": "dft", "known_error": "Layers with moments or a Hubbard U are all but untested against measurement, and in our tests of r²SCAN+rVV10 on others its exfoliation energies lay within the wide scatter of measurements for three crystals and 35% under the one measurement for a fourth, the gaps of 11 monolayers were on average a fifth narrower than tunnelling spectra give on a substrate (which itself narrows them), and the ionisation energies of three dichalcogenides were within 0.15 eV of the usual values on a substrate, so that with the narrow gaps their affinities came out 0.4 to 0.6 eV too large, while wide-gap BN's ionisation energy was 1.5 eV too small. Those tests were all without HSE06."}, "notes": ["The gap is called direct or indirect in the zone of the layer's magnetic cell.", "Here k is in the reciprocal vectors of the layer's cell.", "The layer's gap and levels depend on the Hubbard U, and on the program: in our tests on three such layers, two programs' gaps differed by 0.03 to 0.5 eV.", "The layer's values leave out spin–orbit coupling.", "The free layer keeps the order of spins that it has within the crystal, and no other was tried.", "The shortest contact between the crystal's layers is O–O.", "The layer was relaxed with about 14 Å of vacuum between its images, keeping its symmetry, and wasn't tested for distortions or unstable vibrations. Its cell is converged to about 0.3% by its stress, with any steps made between relaxations in fixed cells.", "The space group and the ground state are the bulk crystal's, as are the sizes of the errors in the later notes, though their warnings about the method hold for the layer too.", "The remaining notes are on the crystal's structure and ground state.", "In our tests on oxides, the gap in r²SCAN with a U missed measured ones by 0.5 eV on average, and was about as often too wide as too narrow.", "r²SCAN+U+rVV10 can choose the wrong magnetic order, or give one to a crystal that really has none."], "caution": "Some of these results are doubtful; see the notes after them.", "values": {"exfoliation_energy_meV_per_Å2": 18.7, "exfoliation_energy_meV_per_atom": 39, "layer_band_gap_eV": 2.51, "layer_gap_is_direct": true, "layer_valence_top_at": "k = (0.5, −0.5)", "layer_conduction_bottom_at": "k = (0.5, −0.5)", "layer_band_gap_hse06_eV": 3.58, "layer_ionisation_energy_eV": 9.05, "layer_electron_affinity_eV": 6.55, "layer_magnetic_order": "antiferromagnetic", "layer_thickness_between_outermost_nuclei_Å": 5.32, "layer_strain_when_freed_percent": {"least": -0.3, "greatest": 0.3}, "layer_spacing_in_the_crystal_Å": 6.03, "shortest_contact_between_layers_Å": 2.82}, "structure": {"free_layer": {"layer_group_in_its_standard_setting": "p-1", "cell": {"a": 5.028, "b": 9.449, "gamma": 104.99}, "columns": ["element", "x", "y", "height_Å", "moment_within_its_sphere_μB"], "atoms": [["Mn", 0.0, 0.0, 0.0, 2.58], ["Mn", 0.5, 0.5, 0.0, -2.58], ["Mo", 0.0832, 0.6418, -1.197, -0.01], ["Mo", 0.5831, 0.1418, -1.197, 0.01], ["Mo", 0.4168, 0.8582, 1.197, 0.01], ["Mo", 0.9169, 0.3582, 1.197, -0.01], ["O", 0.2194, 0.7073, -2.659, 0.0], ["O", 0.7194, 0.2073, -2.659, 0.0], ["O", 0.2188, 0.0774, -1.5, -0.03], ["O", 0.7188, 0.5774, -1.5, 0.03], ["O", 0.1696, 0.4609, -0.98, 0.0], ["O", 0.6696, 0.9609, -0.98, 0.0], ["O", 0.0856, 0.8185, -0.17, 0.0], ["O", 0.5856, 0.3185, -0.17, 0.0], ["O", 0.4144, 0.6815, 0.17, 0.0], ["O", 0.9144, 0.1815, 0.17, 0.0], ["O", 0.3304, 0.0391, 0.98, 0.0], ["O", 0.8304, 0.5391, 0.98, 0.0], ["O", 0.2812, 0.4226, 1.5, 0.03], ["O", 0.7812, 0.9226, 1.5, -0.03], ["O", 0.2806, 0.7927, 2.659, 0.0], ["O", 0.7806, 0.2927, 2.659, 0.0]], "relaxed_in": "r²SCAN+U+rVV10 (U = 1.7 eV on Mn and 2.7 eV on Mo)"}, "bulk_crystal": {"cell": {"a": 4.739, "b": 5.024, "c": 6.63, "alpha": 65.93, "beta": 79.1, "gamma": 74.49}, "sites": [["Mn", "1a", 0, 0, 0], ["Mo", "2i", 0.2578, 0.3412, 0.1964], ["O", "2i", 0.0992, 0.3744, 0.8436], ["O", "2i", 0.1226, 0.0129, 0.2515], ["O", "2i", 0.3549, 0.3028, 0.4373], ["O", "2i", 0.3666, 0.7486, 0.9703]], "relaxed_in": "r²SCAN+U+rVV10 (U = 1.7 eV on Mn and 2.7 eV on Mo)", "starting_structure": "a calculated one from the Alexandria database"}}, "ground_state": {"method": "r²SCAN+U+rVV10", "program": "dft", "energy_above_hull_meV_per_atom": 68, "magnetic_order": "antiferromagnetic", "kind_of_order_is_decided_in_this_method": false}, "notes_on_the_results": {"notes": ["Where the edges lie is less sure than the gap, since other valleys may come close.", "In HSE06, by the DFT code, at the same positions and without spin–orbit coupling, the layer's gap is 3.58 eV. The crystal's gap in HSE06 is 3.34 eV.", "The cell given is the layer's magnetic one, with 2 times the area of its chemical cell.", "The remaining notes are on the crystal's structure and ground state.", "The magnetic order is undecided, since the lowest states are too close to rank with confidence.", "The gap depends on the order: in r²SCAN+U+rVV10 and on the same k-points, another state, with a net moment of 3.0 μB per formula unit, has a gap that is 0.11 eV narrower."]}, "run_times": {"this_property": ["r²SCAN+U+rVV10 single point, 8 runs (22 atoms, spin-polarised): from 11 s to 17 s (both of those: 75 k-points) on 16 vCPUs (AMD EPYC), summing to 1.8 min.", "r²SCAN+U+rVV10 relaxation in a fixed cell, 5 runs (22 atoms, 15 k-points, spin-polarised, cell with vacuum): from 17 s (4 steps) to 23 s (6 steps) on 16 vCPUs (AMD EPYC), summing to 97 s.", "r²SCAN+U+rVV10 single point with band energies, 3 runs (22 atoms, 15 k-points, spin-polarised, cell with vacuum): from 25 s (bands at 17 k-points) to 41 s (bands at 53 k-points) on 16 vCPUs (AMD EPYC), summing to 1.8 min.", "HSE06 single point with band energies (22 atoms, 8 k-points, bands at 1 k-point, spin-polarised, cell with vacuum): 41 s on 32 vCPUs (AMD EPYC).", "HSE06 single point with band energies (22 atoms, 36 k-points, bands at 3 k-points, spin-polarised): 58 s on 16 vCPUs (AMD EPYC).", "Together these used 2.0 vCPU-hours."]}}